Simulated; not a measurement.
{"formula": "MnVF4", "space_group": "Cmmm", "property": "orbital make-up of the electronic states", "method": {"name": "r²SCAN+U (U = 1.7 eV on Mn and 1 eV on V), with Löwdin's projections of the states", "program": "our DFT code", "known_error": "In our tests on eleven compounds of Cr to Ni, VASP's U, which acts on other orbitals than our DFT code's, gave the d states 1 to 9 points more of the valence edge, in one made the lowest empty state another band's, and moved the d states' centre up by up to 0.4 eV and the anion's p down by up to 0.6 in the five where those were compared, while another choice of orbitals often changes a share by 10 to 60% of itself."}, "notes": ["Our DFT code projects the states on free atoms' orbitals, made orthogonal by Löwdin's method, and our own script averages over energy, so counts and shares are approximate.", "A shell's centre is the mean energy of the middle 80% of its filled states, over all its element's atoms, and its marks are the means around their 10% and 90% points. Its count includes its share of the bonds, so a formally empty shell has one too.", "What a shell has below the lowest energy that is counted, as in the 2s bands of N, O and F, is left out, so its count can be short.", "Energies are from the valence-band top, and states are counted down to −12 eV. A shell may have gaps between its marks, so its centre is a mean and needn't be a level. Weight in a distant band can pull a mark far out, and the centre too.", "The U lowers the filled states of the shell that it acts on and raises the empty ones, so these figures depend on its size.", "The shares of the highest filled and the lowest empty state are means over any states that are degenerate with them. Those within 0.3 eV can differ, since a flatter band nearby can outweigh that state.", "The remaining notes are on the crystal's structure and ground state.", "In our tests on five chlorides and bromides, the gap in r²SCAN with a U was up to 1.5 eV too narrow. We have tested no fluoride, whose gap may be several eV too narrow.", "r²SCAN+U can choose the wrong magnetic order, or give one to a crystal that really has none."], "caution": "Some of these results are doubtful; see the notes after them.", "values": {"filled_shells": {"Mn 3d": {"electrons_per_atom": 5.1, "centre_eV": -3.82, "lower_mark_eV": -7.3, "upper_mark_eV": -2.3}, "V 3d": {"electrons_per_atom": 3.4, "centre_eV": -0.85, "lower_mark_eV": -6.7, "upper_mark_eV": -0.1}, "F 2p": {"electrons_per_atom": 5.7, "centre_eV": -6.63, "lower_mark_eV": -7.9, "upper_mark_eV": -5.3}}, "shares_within_0.3_eV_of_the_valence_band_top_percent": {"V 3d": 93, "F 2p": 6, "the rest": 1}, "shares_within_0.3_eV_of_the_conduction_band_bottom_percent": {"F 2p": 3, "the rest": 97}, "shares_of_the_highest_filled_state_percent": {"V 3d": 90, "F 2p": 9, "the rest": 1}, "shares_of_the_lowest_empty_state_percent": {"F 2p": 1, "the rest": 98}, "other_spins_edge_below_the_valence_band_top_eV": 2.07, "other_spins_edge_above_the_conduction_band_bottom_eV": 0.25, "top_and_bottom_have_opposite_spins": true}, "structure": {"cell": {"a": 6.849, "b": 6.861, "c": 3.286}, "sites": [["Mn", "2a", 0, 0, 0], ["V", "2c", 0.5, 0, 0.5], ["F", "4g", 0.3085, 0, 0], ["F", "4j", 0, 0.1967, 0.5]], "relaxed_in": "r²SCAN+U (U = 1.7 eV on Mn and 1 eV on V)", "starting_structure": "a calculated one from the Alexandria database"}, "ground_state": {"method": "r²SCAN+U", "program": "our DFT code", "energy_above_hull_meV_per_atom": 3, "magnetic_order": "ferrimagnetic"}, "notes_on_the_results": {"notes": ["The rest of the states lies in shells that aren't named, such as most elements' outer s, or in no orbital, as between the atoms. At the conduction-band bottom it is so large that the named shells are a poor description. Most metals' empty p shells aren't projected on, so their neighbours' counts and shares take in part of that weight."]}, "run_times": {"this_property": ["Our DFT code, r²SCAN+U single point with density of states (6 atoms, 200 k-points, 2,448-point k-mesh for the density of states, spin-polarised): 14 s on 16 vCPUs (AMD EPYC)."]}}